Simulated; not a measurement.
{"formula": "RhSi", "space_group": "P2_1/c", "property": "phonon spectrum", "method": {"name": "harmonic phonons by finite displacements in r²SCAN", "program": "The DFT code for the forces and phonopy 4.13 for the interpolation, with our own scripts for the force constants and sums", "known_error": "In our tests on crystals that r²SCAN makes metals without moments, the entropy at 298 K was typically 2% from the measured one and at worst 13% too low (13 crystals), the highest optical frequency at Γ, without any longitudinal shift, typically 4% and at worst 14% (14), and the zone's boundary wasn't tested."}, "notes": ["The force constants are from frozen waves at 10 distinct wavevectors, on a superlattice that is at least 11 Å across.", "The electrons are smeared by 0.15 eV, which weakens any anomaly that comes from the Fermi surface.", "The sums over the modes are given whether or not the crystal survives to each temperature, and leave out anharmonicity, thermal expansion and the electrons' part.", "The k-points can move a metal's low modes far: in our tests a denser mesh raised one by half in one metal, and made a large imaginary one real in another.", "An instability that the Fermi surface causes between the calculated wavevectors could be missed, as could a weak one to a uniform strain.", "The Debye temperature is that of a Debye spectrum with the same mean frequency, and can lie far from the usual one, which rests on the sound waves.", "The dispersion's lines are in the reciprocal axes of the conventional cell, and run from Γ up to the wave that doubles the primitive cell. A point with * is interpolated, which is least sure for the lowest branches, and can make a real mode imaginary.", "Wavevectors q are in the reciprocal axes of the conventional cell.", "The remaining notes are on the crystal's structure and ground state.", "A real form can lie above another if it is made at high pressure or temperature. DFT can also misrank two forms, as r²SCAN puts rutile above anatase, and hcp Co above bcc."], "caution": "Some of these results are doubtful; see the notes after them.", "structure": {"cell": {"a": 4.563, "b": 4.567, "c": 5.584, "beta": 114.92}, "sites": [["Rh", "4e", 0.2, 0.1432, 0.3802], ["Si", "4e", 0.2851, 0.646, 0.5555]], "relaxed_in": "r²SCAN", "starting_structure": "a measured one from the Crystallography Open Database"}, "values": {"has_imaginary_modes": false, "highest_frequency_cm-1": 463, "optical_frequencies_at_gamma_cm-1": [129, 158, 166, 169, 191, 200, 210, 236, 242, 251, 258, 263, 266, 272, 321, 323, 343, 381, 386, 387, 418], "frequencies_at_zone_boundary_cm-1": {"q = (1/2, 0, 0)": [79, 95, 109, 126, 138, 161, 172, 174, 197, 218, 226, 232, 237, 272, 278, 280, 301, 325, 348, 358, 366, 402, 436, 440], "q = (0, 0, 1/2)": [100, 100, 110, 110, 152, 152, 178, 178, 203, 203, 226, 226, 260, 260, 270, 270, 330, 330, 341, 341, 388, 388, 412, 412], "q = (1/2, 1/2, 0)": [106, 106, 120, 120, 158, 158, 187, 187, 194, 194, 230, 230, 242, 242, 287, 287, 293, 293, 370, 370, 378, 378, 456, 456], "q = (0, 1/2, 0)": [114, 114, 120, 120, 148, 148, 186, 186, 202, 202, 232, 232, 250, 250, 283, 283, 297, 297, 335, 335, 386, 386, 430, 430], "q = (1/2, 0, 1/2)": [119, 119, 131, 131, 148, 148, 177, 177, 191, 191, 234, 234, 252, 252, 256, 256, 309, 309, 350, 350, 385, 385, 429, 429], "q = (0, 1/2, 1/2)": [124, 124, 124, 124, 154, 154, 176, 176, 190, 190, 222, 222, 268, 268, 273, 273, 319, 319, 330, 330, 397, 397, 440, 440], "q = (1/2, 1/2, 1/2)": [126, 126, 139, 139, 152, 152, 156, 156, 226, 226, 226, 226, 253, 253, 265, 265, 294, 294, 351, 351, 398, 398, 420, 420]}, "dispersion_cm-1": {"(ζ, 0, 0)": {"ζ = 0": [0, 0, 0, 129, 158, 166, 169, 191, 200, 210, 236, 242, 251, 258, 263, 266, 272, 321, 323, 343, 381, 386, 387, 418], "ζ = 1/8*": [27, 46, 57, 130, 149, 154, 175, 189, 200, 213, 236, 240, 250, 257, 266, 271, 289, 315, 324, 347, 374, 390, 397, 421], "ζ = 1/4*": [52, 86, 96, 129, 134, 143, 181, 183, 193, 219, 230, 241, 250, 257, 269, 282, 302, 314, 339, 351, 366, 397, 412, 429], "ζ = 3/8*": [72, 105, 107, 119, 128, 163, 177, 177, 188, 223, 223, 237, 243, 264, 275, 286, 298, 323, 349, 358, 361, 401, 429, 436], "ζ = 1/2": [79, 95, 109, 126, 138, 161, 172, 174, 197, 218, 226, 232, 237, 272, 278, 280, 301, 325, 348, 358, 366, 402, 436, 440]}, "(0, ζ, 0)": {"ζ = 0": [0, 0, 0, 129, 158, 166, 169, 191, 200, 210, 236, 242, 251, 258, 263, 266, 272, 321, 323, 343, 381, 386, 387, 418], "ζ = 1/8*": [33, 39, 63, 127, 153, 156, 178, 197, 198, 209, 232, 239, 249, 256, 264, 274, 277, 322, 323, 340, 382, 387, 393, 417], "ζ = 1/4*": [65, 74, 116, 127, 142, 146, 179, 191, 201, 213, 226, 233, 249, 253, 272, 280, 286, 318, 329, 336, 385, 387, 411, 417], "ζ = 3/8*": [93, 104, 119, 135, 136, 166, 168, 186, 195, 215, 228, 232, 249, 252, 279, 283, 291, 307, 333, 334, 386, 386, 423, 427], "ζ = 1/2": [114, 114, 120, 120, 148, 148, 186, 186, 202, 202, 232, 232, 250, 250, 283, 283, 297, 297, 335, 335, 386, 386, 430, 430]}, "(0, 0, ζ)": {"ζ = 0": [0, 0, 0, 129, 158, 166, 169, 191, 200, 210, 236, 242, 251, 258, 263, 266, 272, 321, 323, 343, 381, 386, 387, 418], "ζ = 1/8*": [27, 30, 42, 133, 152, 157, 177, 195, 199, 208, 234, 239, 252, 257, 268, 271, 275, 322, 327, 342, 381, 387, 389, 418], "ζ = 1/4*": [55, 59, 82, 135, 141, 154, 188, 192, 195, 205, 231, 234, 255, 257, 270, 271, 299, 326, 335, 340, 382, 389, 395, 419], "ζ = 3/8*": [80, 85, 114, 123, 129, 166, 176, 188, 197, 205, 228, 229, 258, 259, 270, 271, 321, 333, 335, 342, 385, 389, 403, 418], "ζ = 1/2": [100, 100, 110, 110, 152, 152, 178, 178, 203, 203, 226, 226, 260, 260, 270, 270, 330, 330, 341, 341, 388, 388, 412, 412]}}, "density_of_states": {"bin_width_cm-1": 25, "percent_of_modes": [0, 0, 1, 3, 7, 7, 9, 8, 8, 8, 10, 8, 4, 6, 5, 7, 4, 4, 1]}, "mean_frequency_cm-1": 248, "mean_frequency_by_element_cm-1": {"Rh": 183, "Si": 313}, "debye_temperature_of_the_mean_frequency_K": 476, "widest_gap_cm-1": 0, "zero_point_energy_meV_per_atom": 46.2, "vibrational_free_energy_meV_per_atom": {"50 K": 46, "100 K": 44, "200 K": 33, "298 K": 12, "600 K": -93, "1000 K": -289}, "vibrational_entropy_J_per_K_mol_atoms": {"50 K": 1.2, "100 K": 5.8, "200 K": 16.2, "298 K": 24.4, "600 K": 40.7, "1000 K": 53.2}, "isochoric_heat_capacity_J_per_K_mol_atoms": {"50 K": 3.3, "100 K": 10.7, "200 K": 19.0, "298 K": 21.9, "600 K": 24.1, "1000 K": 24.6}, "isochoric_specific_heat_at_298_K_J_per_g_K": 0.334, "mean_on_site_force_constant_N_per_m": {"Rh": 232, "Si": 174}, "rms_displacement_along_one_axis_at_298_K_Å": {"Rh": 0.06, "Si": 0.069}, "rms_displacement_along_one_axis_at_0_K_Å": {"Rh": 0.032, "Si": 0.047}, "rms_displacement_by_axis_at_298_K_Å": {"Rh": {"a": 0.059, "b": 0.057, "c": 0.062}, "Si": {"a": 0.066, "b": 0.063, "c": 0.073}}}, "ground_state": {"method": "r²SCAN", "program": "dft", "energy_above_hull_meV_per_atom": 24, "magnetic_order": "none"}, "notes_on_the_results": {"notes": ["The zone's boundary is listed only where a wave doubles the cell. The softest mode there has 81% of its kinetic energy on Rh and 19% on Si, and moves the atoms mostly along c.", "The spectrum has no gap wider than 6 cm⁻¹.", "It's calculated as a metal, without LO–TO splitting, so if the real crystal has a gap, the top of each band of modes may be too low.", "The remaining notes are on the crystal's structure and ground state.", "The crystal lies 24 meV per atom above another structure of this formula, one from the Materials Project in space group Pnma."]}, "run_times": {"this_property": ["r²SCAN single point, 79 runs: from 18 s (8 atoms, 960 k-points) to 3.4 min (32 atoms, 240 k-points) on 16 vCPUs, summing to 1.7 h.", "phonopy, phonon spectrum and thermal properties from given force constants (8 atoms): 2 s on 4 vCPUs (Intel Xeon).", "phonopy, phonon density of states from given force constants (8 atoms): 1 s on 4 vCPUs (Intel Xeon).", "phonopy, phonon dispersion from given force constants (8 atoms): 1 s on 4 vCPUs (Intel Xeon).", "Together these used 28 vCPU-hours."]}}